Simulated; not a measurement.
{"formula": "Y5In4Al", "space_group": "P4/mmm", "property": "orbital make-up of the electronic states", "method": {"name": "r²SCAN, with Löwdin's projections of the states", "program": "our DFT code", "known_error": "In our tests on 61 crystals, our DFT code and VASP agreed within 0.05 eV on a centre and 1 point on a share nine times in ten, but another choice of orbitals often changes a share by 10 to 60% of itself, and typically moves a centre by 0.1 eV, or by 0.3 for an early metal's d and 0.7 for a metal's p."}, "notes": ["Our DFT code projects the states on free atoms' orbitals, made orthogonal by Löwdin's method, and our own script averages over energy, so counts and shares are approximate.", "A shell's centre is the mean energy of the middle 80% of its filled states, over all its element's atoms, and its marks are the means around their 10% and 90% points. Its count includes its share of the bonds, so a formally empty shell has one too.", "Energies are from the Fermi level, and states are counted down to −17 eV. A shell may have gaps between its marks, so its centre is a mean and needn't be a level. Weight in a distant band can pull a mark far out, and the centre too.", "Densities of states are of both spins, and are converged to about 5%, except beside narrow peaks and in dips. Those at the Fermi level are averaged over about 0.1 eV, so beside a steep edge they take in its tail.", "The rest of the states lies in shells that aren't named, such as most elements' outer s, or in no orbital, as between the atoms. Most metals' empty p shells aren't projected on, so their neighbours' counts and shares take in part of that weight.", "The d shell of Y is wide enough to take in part of the neighbours' states, so its weight in the filled states and at the Fermi level can be too high.", "These states are calculated without spin–orbit coupling, which would split In 5p."], "caution": "The crystal's structure or ground state is in some doubt; see the notes after the results.", "structure": {"cell": {"a": 3.705, "c": 18.834}, "sites": [["Y", "1a", 0, 0, 0], ["Y", "2g", 0, 0, 0.2044], ["Y", "2g", 0, 0, 0.4066], ["In", "2h", 0.5, 0.5, 0.1022], ["In", "2h", 0.5, 0.5, 0.3056], ["Al", "1d", 0.5, 0.5, 0.5]], "relaxed_in": "r²SCAN", "starting_structure": "a calculated one from the Alexandria database"}, "values": {"filled_shells": {"Y 4d": {"electrons_per_atom": 2.1, "centre_eV": -2.07, "lower_mark_eV": -5.6, "upper_mark_eV": -0.3}, "In 5s": {"electrons_per_atom": 1.2, "centre_eV": -5.97, "lower_mark_eV": -7.4, "upper_mark_eV": -3.3}, "In 5p": {"electrons_per_atom": 2.2, "centre_eV": -2.29, "lower_mark_eV": -5.4, "upper_mark_eV": -0.8}, "Al 3p": {"electrons_per_atom": 2.2, "centre_eV": -2.3, "lower_mark_eV": -5.0, "upper_mark_eV": -0.9}}, "states_at_the_fermi_level_per_eV_per_atom": 0.43, "mean_states_per_eV_per_atom_in_ranges_from_the_fermi_level": {"−1.5 to 0 eV": 0.54, "−0.3 to 0 eV": 0.46, "0 to 0.3 eV": 0.45, "0 to 1.5 eV": 1.02}, "shares_at_the_fermi_level_percent": {"Y 4d": 68, "In 5p": 16, "In 5s": 5, "Al 3p": 3, "the rest": 8}, "states_at_the_fermi_level_per_eV_per_atom_of_its_element": {"Y 4d": 0.58, "In 5s": 0.049, "In 5p": 0.18, "Al 3p": 0.15}}, "ground_state": {"method": "r²SCAN", "program": "our DFT code", "energy_above_hull_meV_per_atom": 41, "magnetic_order": "none"}, "notes_on_the_results": {"notes": ["Within 1.5 eV of the Fermi level the density of states, per eV and atom and averaged over about 0.1 eV, is highest (1.67) at +0.80 eV. Within 1.5 eV of the Fermi level it is lowest (0.40) at +0.10 eV.", "The remaining notes are on the crystal's structure and ground state.", "Started from a learned potential's guess instead, DFT relaxes the crystal into another form, with space group P4/mmm and 25.77 Å³ per atom, which is 4 meV per atom lower."]}, "run_times": {"this_property": ["Our DFT code, r²SCAN single point with density of states (10 atoms, 300 k-points, 1,296-point k-mesh for the density of states): 17 s on 16 vCPUs (AMD EPYC)."]}}